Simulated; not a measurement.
{"formula": "Y3ONS2", "space_group": "C2/m", "property": "orbital make-up of the electronic states", "method": {"name": "r²SCAN, with Löwdin's projections of the states", "program": "our DFT code", "known_error": "In our tests on 61 crystals, our DFT code and VASP agreed within 0.05 eV on a centre and 1 point on a share nine times in ten, but another choice of orbitals often changes a share by 10 to 60% of itself, and typically moves a centre by 0.1 eV, or by 0.3 for an early metal's d and 0.7 for a metal's p."}, "notes": ["Our DFT code projects the states on free atoms' orbitals, made orthogonal by Löwdin's method, and our own script averages over energy, so counts and shares are approximate.", "A shell's centre is the mean energy of the middle 80% of its filled states, over all its element's atoms, and its marks are the means around their 10% and 90% points. Its count includes its share of the bonds, so a formally empty shell has one too.", "What a shell has below the lowest energy that is counted, as in the 2s bands of N, O and F, is left out, so its count can be short.", "Energies are from the valence-band top, and states are counted down to −12 eV. A shell may have gaps between its marks, so its centre is a mean and needn't be a level. Weight in a distant band can pull a mark far out, and the centre too.", "The shares of the highest filled and the lowest empty state are means over any states that are degenerate with them. Those within 0.3 eV can differ, since a flatter band nearby can outweigh that state.", "The rest of the states lies in shells that aren't named, such as most elements' outer s, or in no orbital, as between the atoms. Most metals' empty p shells aren't projected on, so their neighbours' counts and shares take in part of that weight.", "The d shell of Y is wide enough to take in part of the neighbours' states, so its weight in the filled states can be too high.", "The remaining notes are on the crystal's structure and ground state.", "The gap in r²SCAN is typically 20 to 30% too narrow, by our tests."], "structure": {"cell": {"a": 15.134, "b": 3.825, "c": 9.522, "beta": 99.54}, "sites": [["Y", "4i", 0.0524, 0, 0.2625], ["Y", "4i", 0.1967, 0, 0.672], ["Y", "4i", 0.3895, 0, 0.0555], ["O", "4i", 0.4599, 0, 0.8613], ["N", "4i", 0.0951, 0, 0.8055], ["S", "4i", 0.2152, 0, 0.1519], ["S", "4i", 0.3648, 0, 0.5302]], "relaxed_in": "r²SCAN", "starting_structure": "a calculated one, made by putting other elements into a structure from the Materials Project or the Crystallography Open Database and relaxing it with the learned potential PET-OMat"}, "values": {"filled_shells": {"Y 4d": {"electrons_per_atom": 1.6, "centre_eV": -2.82, "lower_mark_eV": -9.9, "upper_mark_eV": -0.7}, "O 2p": {"electrons_per_atom": 4.9, "centre_eV": -2.83, "lower_mark_eV": -3.7, "upper_mark_eV": -1.3}, "N 2p": {"electrons_per_atom": 4.1, "centre_eV": -0.89, "lower_mark_eV": -2.2, "upper_mark_eV": -0.4}, "S 3p": {"electrons_per_atom": 4.8, "centre_eV": -2.08, "lower_mark_eV": -3.4, "upper_mark_eV": -0.8}}, "shares_within_0.3_eV_of_the_valence_band_top_percent": {"N 2p": 50, "S 3p": 26, "O 2p": 11, "Y 4d": 10, "the rest": 4}, "shares_within_0.3_eV_of_the_conduction_band_bottom_percent": {"Y 4d": 79, "S 3p": 8, "O 2p": 3, "N 2p": 2, "the rest": 8}, "shares_of_the_highest_filled_state_percent": {"N 2p": 44, "S 3p": 32, "O 2p": 14, "Y 4d": 9, "the rest": 2}, "shares_of_the_lowest_empty_state_percent": {"Y 4d": 78, "S 3p": 9, "N 2p": 4, "O 2p": 2, "the rest": 8}}, "ground_state": {"method": "r²SCAN", "program": "our DFT code", "energy_above_hull_meV_per_atom": 7, "magnetic_order": "none"}, "run_times": {"this_property": ["Our DFT code, r²SCAN single point with density of states (14 atoms, 147 k-points, 1,350-point k-mesh for the density of states): 41 s on 16 vCPUs (AMD EPYC)."]}}